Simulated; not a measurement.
{"formula": "Cu2HgIn2S5", "space_group": "Cm", "property": "effective masses", "method": {"name": "HSE06 with spin–orbit coupling and without phonons, as the bare bands' conductivity masses, averaged over each edge's carriers at 300 K", "program": "dft"}, "notes": ["The remaining notes are on the crystal's structure and ground state.", "r²SCAN puts Cu's and Ag's filled d levels too high, so such a compound's gap is typically 0.6 to 1.1 eV too narrow, and can close."], "caution": "Some of these results are doubtful; see the notes after them.", "structure": {"cell": {"a": 20.69, "b": 3.966, "c": 5.594, "beta": 105.41}, "sites": [["Cu", "2a", 0, 0, 0], ["Cu", "2a", 0.1903, 0, 0.1945], ["Hg", "2a", 0.4032, 0, 0.4164], ["In", "2a", 0.595, 0, 0.6058], ["In", "2a", 0.7924, 0, 0.8071], ["S", "2a", 0.0946, 0, 0.3325], ["S", "2a", 0.2858, 0, 0.5265], ["S", "2a", 0.4998, 0, 0.7941], ["S", "2a", 0.694, 0, 0.9823], ["S", "2a", 0.9013, 0, 0.1222]], "relaxed_in": "r²SCAN", "starting_structure": "a calculated one, made by putting other elements into a structure from the Materials Project or the Crystallography Open Database and relaxing it with the learned potential PET-OMat"}, "values": {"electron_mass_mₑ": 0.13, "electron_mass_in_the_lightest_direction_mₑ": 0.12, "electron_mass_in_the_heaviest_direction_mₑ": 0.14, "electron_density_of_states_mass_mₑ": 0.13, "effective_density_of_conduction_states_at_300_K_per_cm3": 1.1e+18, "hole_mass_mₑ": 0.7, "hole_mass_in_the_lightest_direction_mₑ": 0.29, "hole_mass_in_the_heaviest_direction_mₑ": "over 50", "hole_density_of_states_mass_mₑ": 1.6, "effective_density_of_valence_states_at_300_K_per_cm3": 5.1e+19}, "ground_state": {"method": "r²SCAN", "program": "dft", "energy_above_hull_meV_per_atom": 13, "magnetic_order": "none"}, "notes_on_the_results": {"notes": ["Electrons at 300 K, from the DFT code's levels in HSE06, with spin–orbit coupling. The sums are on a k-mesh of 49,920 points, which is filled where there are carriers. HSE06's levels were found at 112 distinct points, and give a gap of 0.75 eV. The electrons lie in one valley at Γ.", "Over all their valleys, the conductivity mass is 0.12 mₑ at 7° from the normal to the ab plane, 0.14 at 7° from a and 0.14 along b, with a harmonic mean of 0.13. The density-of-states mass is 0.13 mₑ, and so the complexity factor is 0.9, which is that mass over the conductivity mass's harmonic mean in all three directions, both unrounded, to the power 3/2. Among the calculated states within 0.1 eV of the edge, the next band lies at least 2.00 eV higher at the same wavevector.", "By our limits, HSE06 was made self-consistent on a thinned k-mesh here. In our tests such a mesh left light masses up to 7% off where the direct gap was under 0.8 eV.", "Holes at 300 K, from the DFT code's levels in HSE06, with spin–orbit coupling. The sums are on a k-mesh of 4,608 points, which is filled where there are carriers. HSE06's levels were found at 192 distinct points, and give a gap of 0.75 eV. The holes lie in one valley at Γ. The valley that holds the edge is spread out in k, with states within 26 meV of the edge up to 0.26 Å⁻¹ from it.", "Over all their valleys, the conductivity mass is 0.29 mₑ along b, 1.13 along c and 150 normal to the bc plane, with a harmonic mean of 0.70. The density-of-states mass is 1.60 mₑ, and so the complexity factor is 3.4, which is that mass over the conductivity mass's harmonic mean in all three directions, both unrounded, to the power 3/2. Among the calculated states within 0.1 eV of the edge, the next band lies at least 0.10 eV lower at the same wavevector.", "A mass over 50 mₑ is only rough."], "on_the_method": {"known_error": "We have no test on so narrow a gap, and in our tests on 15 crystals without moments and with gaps over 1 eV, HSE06's electron masses were typically 10% from the measured ones, while holes' are less sure."}}, "run_times": {"this_property": ["HSE06 single point with band energies, 2 runs (10 atoms, 100 k-points): 3.1 min (bands at 1 k-point) and 4.0 min (bands at 5 k-points) on 16 vCPUs (AMD EPYC).", "HSE06 single point (10 atoms, 100 k-points): 3.1 min on 16 vCPUs (AMD EPYC).", "r²SCAN single point with band energies, 2 runs (10 atoms, 25 k-points, bands at 64 k-points): 23 s each on 4 vCPUs (AMD EPYC).", "HSE06+SOC single point with band energies, 35 runs (10 atoms, 36 k-points): from 7.1 min (bands at 1 k-point) to 22 min (bands at 13 k-points) on 16 vCPUs, summing to 7.6 h.", "Together these used 125 vCPU-hours."]}}